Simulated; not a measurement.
{"formula": "Li3PrSb2", "space_group": "P-3m1", "property": "surface energy and work function", "of": {"face": "(0 1 -1 1)", "terminations": ["Li, with Li at 0.66 Å and Sb at 1.49 Å beneath it as cut", "Li, with Sb at 0.82 Å beneath it as cut"]}, "method": {"name": "r²SCAN on a slab", "program": "our DFT code", "known_error": "In our r²SCAN tests, work functions were 0.2 eV too low on average and up to 0.7 (37 faces of 16 crystals), and five elements' mean surface energies within 21% of measurement; compounds' are untested."}, "notes": ["The surface stress is rough: in our test on one face of a metal, it went from 0.8 to 1.9 N/m with the mesh and the thickness.", "The cut breaks 12.9 Li–Pr (3.70 to 3.74 Å), 12.9 Li–Sb (2.76 to 3.21 Å), 7.7 Li–Li (2.87 Å) and 5.2 Pr–Sb (3.27 Å) bonds per nm², for the two new faces together.", "The slab's two sides differ, so its energy and stress are their means, and any pair of numbers is in the order of the terminations.", "The slab is bare and stoichiometric. A learned potential (PET-OMat) chose its cut and starting positions, from which r²SCAN relaxed it, with its middle held. A reconstruction may have been missed, and no other thickness was tried.", "The values leave out spin–orbit coupling.", "The remaining notes are on the crystal's structure and ground state.", "Pr is calculated as trivalent, with its 4f electrons held in the core, so their moment and levels are left out. Its PAW file is pslibrary's, regenerated with an added f projector that was set by agreement with VASP.", "The ground state's values with spin–orbit coupling are our DFT code's without it, plus the changes that VASP finds in r²SCAN, since our DFT code can't add it with our PAW files that hold 4f electrons in the core."], "caution": "The crystal's structure or ground state is in some doubt; see the notes after the results.", "values": {"mean_surface_energy_J_per_m2": 0.6, "work_function_eV": [2.51, 3.66], "mean_tensile_surface_stress_averaged_over_directions_N_per_m": 0.4, "outer_atoms_move_out_from_slab_middle_A": [{"Li": -0.43}, {"Li": 0.0}]}, "structure": {"cell": {"a": 4.608, "c": 7.397}, "sites": [["Li", "1a", 0, 0, 0], ["Li", "2d", "1/3", "2/3", 0.1442], ["Pr", "1b", 0, 0, 0.5], ["Sb", "2d", "1/3", "2/3", 0.7574]], "relaxed_in": "r²SCAN", "starting_structure": "a calculated one from the Materials Project", "slab": {"atoms": 24, "thickness_A": 14.0, "surface_cell": {"a": 4.61, "b": 8.71, "gamma": 105.3}}}, "ground_state": {"method": "r²SCAN", "program": "our DFT code", "energy_above_hull_meV_per_atom": 0, "magnetic_order_without_4f_moments": "none"}, "notes_on_the_results": {"notes": ["Another cut of this face gives 0.54 J/m².", "The remaining notes are on the crystal's structure and ground state.", "The ground state's bands, in r²SCAN, touch or overlap only slightly, and that functional can close a real gap."]}, "run_times": {"this_property": ["The learned potential PET-OMat, first guess at the structure, which DFT may not use (6 atoms): 8 s on 4 vCPUs (AMD EPYC).", "The learned potential PET-OMat, screening and relaxations of candidate slabs, 3 runs (at most 112 atoms): from 33 s (1 face) to 5.4 min (13 faces) on 16 vCPUs (AMD EPYC), summing to 6.7 min.", "Our DFT code, r²SCAN relaxation in a fixed cell, 4 runs (cell with vacuum): from 17 s (24 atoms, 40 k-points, 4 steps) to 49 s (48 atoms, 20 k-points, 4 steps) on 16 vCPUs (AMD EPYC), summing to 2.2 min.", "Our DFT code, r²SCAN single point, 6 runs: from 19 s (12 atoms, 756 k-points) to 86 s (24 atoms, 84 k-points, cell with vacuum) on 16 vCPUs, summing to 3.6 min.", "Our DFT code, r²SCAN single point, 2 runs (6 atoms): 1.7 min (1,596 k-points) and 1.8 min (1,632 k-points) on 4 vCPUs (Intel Xeon).", "Our DFT code, r²SCAN single point with band energies, 3 runs (cell with vacuum): from 28 s (24 atoms, 84 k-points, bands at 22 k-points) to 62 s (48 atoms, 42 k-points, bands at 17 k-points) on 16 vCPUs (AMD EPYC), summing to 2.0 min.", "Together these used 4.1 vCPU-hours.", "These runs were for 4 cuts of its faces together."]}}